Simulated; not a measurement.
{"formula": "AgGa5S8", "space_group": "P-42m", "property": "elastic stiffness", "method": {"name": "r²SCAN, from the stresses under strains of about 1% with the atoms relaxed, at 0 K", "program": "dft", "known_error": "In our tests of r²SCAN on semiconductors and insulators without moments, the bulk modulus was typically 6% from the measured one (167 crystals), and the shear modulus 4%, mostly too high (57)."}, "notes": ["The constants are the independent ones, in Voigt's notation, with x along a and y in the plane of a and b.", "The first three moduli are a polycrystal's, as Hill's means of Reuss's and Voigt's bounds, and they give the sound speeds and the Debye temperature. The hydrostatic bulk modulus is a single crystal's, in the limit of zero pressure. The minimum conductivity is Cahill's estimate of what vibrations alone would carry in the same solid fully disordered, at high temperature, and isn't the crystal's.", "An elastically stable crystal can still have unstable vibrations.", "The remaining notes are on the crystal's structure and ground state.", "r²SCAN puts Cu's and Ag's filled d levels too high, so such a compound's gap is typically 0.6 to 1.1 eV too narrow, and can close."], "values": {"bulk_modulus_GPa": 44.6, "shear_modulus_GPa": 23.2, "young_modulus_GPa": 59.2, "poisson_ratio": 0.28, "elastically_stable": true, "elastic_constants_GPa": {"C11": 74.0, "C12": 47.9, "C13": 28.0, "C33": 56.7, "C44": 21.4, "C66": 51.4}, "density_g_per_cm3": 3.88, "hydrostatic_bulk_modulus_GPa": 43.3, "bulk_modulus_bounds_GPa": [43.3, 45.8], "shear_modulus_bounds_GPa": [20.7, 25.6], "universal_anisotropy_index": 1.2, "bulk_over_shear_modulus": 1.92, "young_moduli_along_x_y_z_GPa": [40.9, 40.9, 43.8], "linear_compressibilities_along_x_y_z_per_TPa": [5.37, 5.37, 12.3], "longitudinal_sound_speed_km_per_s": 4.41, "transverse_sound_speed_km_per_s": 2.44, "mean_sound_speed_km_per_s": 2.72, "debye_temperature_K": 290, "minimum_lattice_thermal_conductivity_W_per_m_K": 0.66}, "structure": {"cell": {"a": 5.202, "c": 11.288}, "sites": [["Ag", "1a", 0, 0, 0], ["Ga", "1b", 0.5, 0.5, 0.5], ["Ga", "4m", 0, 0.5, 0.2602], ["S", "4n", 0.2391, 0.2391, 0.3892], ["S", "4n", 0.2624, 0.2624, 0.854]], "relaxed_in": "r²SCAN", "starting_structure": "a calculated one, made by putting other elements into a structure from the Materials Project or the Crystallography Open Database and relaxing it with the learned potential PET-OMat"}, "ground_state": {"method": "r²SCAN", "program": "dft", "energy_above_hull_meV_per_atom": 6, "magnetic_order": "none"}, "run_times": {"this_property": ["r²SCAN relaxation in a fixed cell for the elastic constants, 4 runs (14 atoms, 64 k-points): from 17 s to 32 s (both of those: 5 steps) on 16 vCPUs (AMD EPYC), summing to 97 s.", "r²SCAN relaxation in a fixed cell for the elastic constants (14 atoms, 64 k-points, 2 steps): 21 s on 4 vCPUs (AMD EPYC).", "Together these used 27 vCPU-minutes."]}}